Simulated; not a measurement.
{"formula": "Hf4Ni3As8", "space_group": "P-4m2", "property": "electric field gradients and quadrupole couplings", "method": {"name": "r²SCAN", "program": "our DFT code", "known_error": "In our tests on 74 crystals, 83 quadrupole couplings of various elements lay typically 10% from the measured ones, and within 25% four times in five, though small ones can be far off."}, "notes": ["The gradients are for atoms at rest. Vzz is the tensor's principal value of largest size. A coupling is the size of eQVzz/h, for the isotope's tabulated quadrupole moment Q (Stone, IAEA, INDC(NDS)-0833, 2021). A site's number counts its element's sites in the structure's order.", "Spin–orbit coupling is left out, which can move the gradients at and beside Hf. In our tests it moved some heavy elements' by next to nothing, and Bi's in Bi₂Se₃ by over half."], "caution": "Some of these results are doubtful; see the notes after them.", "structure": {"cell": {"a": 3.806, "c": 17.314}, "sites": [["Hf", "2g", 0, 0.5, 0.1328], ["Hf", "2g", 0, 0.5, 0.6231], ["Ni", "1a", 0, 0, 0], ["Ni", "1b", 0.5, 0.5, 0], ["Ni", "1c", 0.5, 0.5, 0.5], ["As", "2e", 0, 0, 0.2549], ["As", "2f", 0.5, 0.5, 0.2552], ["As", "2g", 0, 0.5, 0.4282], ["As", "2g", 0, 0.5, 0.918]], "relaxed_in": "r²SCAN", "starting_structure": "a calculated one from the Materials Project"}, "values": {"sites": {"Hf1": {"Vzz_1e21_V_per_m2": -7.37, "asymmetry": 0.02, "isotope": "177Hf", "quadrupole_coupling_size_MHz": 601, "highest_NQR_line_MHz": 129}, "Hf2": {"Vzz_1e21_V_per_m2": -3.25, "asymmetry": 0.23, "isotope": "177Hf", "quadrupole_coupling_size_MHz": 265, "highest_NQR_line_MHz": 56.5}, "Ni1": {"Vzz_1e21_V_per_m2": 2.97, "asymmetry": 0.0, "isotope": "61Ni", "quadrupole_coupling_size_MHz": 11.6, "highest_NQR_line_MHz": 5.82}, "Ni2": {"Vzz_1e21_V_per_m2": 2.92, "asymmetry": 0.0, "isotope": "61Ni", "quadrupole_coupling_size_MHz": 11.4, "highest_NQR_line_MHz": 5.72}, "Ni3": {"Vzz_1e21_V_per_m2": 1.52, "asymmetry": 0.0, "isotope": "61Ni", "quadrupole_coupling_size_MHz": 5.96, "highest_NQR_line_MHz": 2.98}, "As1": {"Vzz_1e21_V_per_m2": -19.4, "asymmetry": 0.04, "Vzz_axis": "along c", "isotope": "75As", "quadrupole_coupling_size_MHz": 146, "highest_NQR_line_MHz": 72.8}, "As2": {"Vzz_1e21_V_per_m2": -18.8, "asymmetry": 0.05, "Vzz_axis": "along c", "isotope": "75As", "quadrupole_coupling_size_MHz": 142, "highest_NQR_line_MHz": 70.9}, "As3": {"Vzz_1e21_V_per_m2": 5.01, "asymmetry": 0.22, "Vzz_axis": "along c", "isotope": "75As", "quadrupole_coupling_size_MHz": 37.7, "highest_NQR_line_MHz": 19.0}, "As4": {"Vzz_1e21_V_per_m2": 1.46, "asymmetry": 0.15, "Vzz_axis": "along c", "isotope": "75As", "quadrupole_coupling_size_MHz": 11.0, "highest_NQR_line_MHz": 5.53}}}, "ground_state": {"method": "r²SCAN", "program": "our DFT code", "energy_above_hull_meV_per_atom": 36, "magnetic_order": "none"}, "notes_on_the_results": {"notes": ["At As4, a coarser mesh of k-points changes the gradient by 12%.", "By Löwdin's projections, As1's p orbital along the axis of Vzz holds 1.34 electrons, and the two across it 1.05 each on average; As2's p orbital along the axis of Vzz holds 1.34 electrons, and the two across it 1.05 each on average; As3's p orbital along the axis of Vzz holds 1.25 electrons, and the two across it 1.29 each on average. These counts move charge from anions to cations, so they compare only between sites with like neighbours, and to about 0.03 electron. In our tests such counts followed large changes of a gradient, but not always those of about 10%.", "The gradient at Ni1, Ni2 and Ni3 is less sure than the known error says. In our repeats of gradients over 0.3 × 10²¹ V/m² that passed our other checks, our DFT code's and VASP's sizes differed by over a quarter at 17 of 48 sites of Ni and 12 of 44 of Ir, against 4% of all others.", "At Hf1, Hf2, Ni1, Ni2 and Ni3, a coarser mesh of k-points may change the gradient by up to a quarter, or by 0.04 × 10²¹ V/m² where it is small."]}, "run_times": {"this_property": ["Our DFT code, r²SCAN single point with electric field gradients (15 atoms, 864 k-points): 69 s on 16 vCPUs (Intel Xeon).", "Our DFT code, r²SCAN single point with electric field gradients (15 atoms, 324 k-points): 98 s on 4 vCPUs (Intel Xeon).", "Our DFT code, r²SCAN single point (15 atoms, 324 k-points): 5.2 min on 4 vCPUs (Intel Xeon).", "Together these used 46 vCPU-minutes."]}}